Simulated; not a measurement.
{"formula": "CuAu2F6", "space_group": "C2/c", "property": "refractive index and optical absorption", "method": {"name": "r²SCAN by independent particles, moved to HSE06's gap, without excitons, local fields, phonons or spin–orbit coupling", "program": "dft", "known_error": "We have no test on magnets, and in our tests on 54 other crystals with direct gaps over 1.2 eV, it missed the refractive index measured below the gap by 3% on average."}, "notes": ["Spin–orbit coupling, which is left out, narrows the band gap by an estimated 0.06 eV, and may move the onsets by as much.", "The onsets share the error of HSE06's gap. In our tests on 44 magnetic insulators of 3d metals, HSE06 missed the measured gap, mostly an edge of absorption, by 0.7 eV on average, and was usually too wide.", "Coordinates of k are in the reciprocal axes of the conventional cell.", "The remaining notes are on the crystal's structure and ground state.", "r²SCAN can choose the wrong magnetic order, or give one to a crystal that really has none."], "caution": "Some of these results are doubtful; see the notes after them.", "structure": {"cell": {"a": 9.628, "b": 10.888, "c": 5.513, "beta": 114.1}, "sites": [["Cu", "4e", 0, 0.071, 0.25], ["Au", "8f", 0.1371, 0.3906, 0.2782], ["F", "8f", 0.1144, 0.0705, 0.6222], ["F", "8f", 0.1356, 0.2118, 0.2289], ["F", "8f", 0.1469, 0.4335, 0.8212]], "relaxed_in": "r²SCAN", "starting_structure": "a calculated one from the Alexandria database"}, "values": {"refractive_index_at_long_wavelengths": 2.02, "electronic_permittivity": 4.1, "refractive_index_at_589_nm": 2.24, "refractive_index_at_589_nm_by_polarisation": {"nearly perpendicular to the ab plane": 1.78, "along b": 2.25, "at 5° from a": 2.63}, "birefringence_at_long_wavelengths": 0.574, "birefringence_at_589_nm": 0.854, "abbe_number": null, "onset_of_direct_absorption_at_1_per_μm_eV": 2.55, "onset_above_band_gap_eV": 0.11, "onset_of_direct_absorption_at_10_per_μm_eV": 2.58, "direct_absorption_at_589_nm_per_μm": 0, "efficiency_of_an_ideal_solar_cell_0.5_μm_thick_by_direct_absorption_percent": 11.0}, "ground_state": {"method": "r²SCAN", "program": "dft", "energy_above_hull_meV_per_atom": 76, "magnetic_order": "antiferromagnetic"}, "notes_on_the_results": {"notes": ["Every transition is moved up by 1.50 eV, which makes the least direct gap 2.55 eV, as in HSE06. The band gap in HSE06 is 2.44 eV, and without phonons nothing is absorbed between the two.", "The transition across r²SCAN's least direct gap, at a point near k = (0.34, 0, 0.3), is weak: its Kane energy 2|p|²/m is 0.03 eV, as a mean over polarisations. No transition at that point up to 3.0 eV higher has a mean Kane energy of 1 eV. But absorption is strong just above that gap, so the transition across the least direct gap doesn't describe the edge.", "Some polarisation reaches 1 per μm at 2.55 eV, and at 2.78 eV all of them do, a spread of 0.23 eV. The first polarisation lies at 5° from a and the last nearly perpendicular to the ab plane, 89° apart.", "Up to 10 eV, the mean ε₂, smoothed by 0.1 eV, has peaks of 4.2 at 3.0 eV, 3.4 at 3.9 eV, 2.7 at 5.7 eV and 2.8 at 6.3 eV.", "The mean index rises by 0.6444 from 656 to 486 nm, for an Abbe number of 1.9, which doesn't count, since the crystal absorbs at or near those wavelengths.", "Sunlight (AM1.5G) offers 7.0 mA/cm² above the band gap of 2.44 eV, of which a film 500 nm thick on a mirror, with no reflection at its front, absorbs 5.6 by direct transitions. With only the radiative loss of a perfect absorber with that gap, a film's efficiency would be 11.0%. That is as uncertain as the absorption near the edge.", "The shift exceeds the gap that it corrects, so the strength of the absorption near the edge is uncertain. Where that absorption is strong, the index is uncertain too, even at long wavelengths. In a magnet one shift for all transitions is crude, and those within an ion's own shell, which colour many such crystals, are missing. If p, d or f levels of Au form a band edge, spin–orbit coupling mixes them, which can brighten a weak or forbidden transition, though not one that parity forbids, and can shrink the spread between polarisations.", "The remaining notes are on the crystal's structure and ground state.", "Without a U, the gap in r²SCAN of a compound with moments on an open d shell can be several times too narrow."]}, "run_times": {"this_property": ["HSE06 single point with band energies (18 atoms, 24 k-points, bands at 5 k-points, spin-polarised): 2.2 min on 16 vCPUs (Intel Xeon).", "r²SCAN single point with independent-particle optics (18 atoms, 168 k-points, 84-point k-mesh for the optics, 155 bands, k·p interpolation between the k-points, spin-polarised): 77 s on 16 vCPUs (AMD EPYC).", "r²SCAN single point with independent-particle optics (18 atoms, 168 k-points, 1 k-point for the optics, 24 empty bands, spin-polarised): 75 s on 16 vCPUs (AMD EPYC).", "Together these used 75 vCPU-minutes."]}}